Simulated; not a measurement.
{"formula": "CsNaSe", "space_group": "P4/nmm", "property": "lattice thermal conductivity", "of": {"temperature_K": 600}, "method": {"name": "the phonons' Boltzmann equation with three-phonon, four-phonon and isotope scattering, and wave-like tunnelling between branches, on forces from r²SCAN+rVV10", "program": "The DFT code, phono3py 4.13 and FourPhonon 1.3, with our own scripts for the force constants", "known_error": "In our tests near 300 K, some in PBEsol, crystals that were too anharmonic for this method or had imaginary modes came out at 0.3 to 4 times the measured value."}, "notes": ["Wavevectors q are in the reciprocal axes of the conventional cell.", "The remaining notes are on the crystal's structure and ground state.", "The gap in r²SCAN+rVV10 is typically 20 to 30% too narrow, by our tests."], "caution": "Some of these results are doubtful; see the notes after them.", "structure": {"origin_choice": 2, "cell": {"a": 4.941, "c": 8.062}, "sites": [["Cs", "2c", 0.25, 0.25, 0.3505], ["Na", "2a", 0.75, 0.25, 0], ["Se", "2c", 0.25, 0.25, 0.8045]], "relaxed_in": "r²SCAN+rVV10", "starting_structure": "a measured one from the Crystallography Open Database"}, "values": {"conductivity_W_per_m_K": null}, "ground_state": {"method": "r²SCAN+rVV10", "program": "dft", "energy_above_hull_meV_per_atom": 0, "magnetic_order": "none"}, "notes_on_the_results": {"notes": ["The conductivity isn't settled, since in displacements as large as thermal motion's at 600 K the cubic forces are 34.8% of the harmonic ones, and we trust force constants of the lattice at rest only up to 30%. Its phonons' widths are on average 7.6% of their frequencies. The fitted force constants give no imaginary phonon.", "The solution itself came to 0.67 W/(m K), as a mean over directions. That and the figures below may be far off, and count as no values. In our tests, crystals that were too anharmonic mostly came out at 0.4 to 0.9 times their measured conductivities, but CuI at 4 times. The force constants were fitted to the forces in 108 randomly displaced supercells, with Born charges found by perturbation theory with r²SCAN.", "By direction, the solution came to 0.76 W/(m K) in the plane of a and b, and 0.50 along c.", "The heat capacity is 1.25 MJ/(m³ K). In displacements as large as classical thermal motion's, the cubic forces are 35% of the harmonic ones. The strongest bonds set that figure, which says little of a loosely held atom. Over all the modes, most of which carry little heat, the phonons' widths are on average 7.6% of their frequencies. Four-phonon collisions make 21% of the scattering of those that carry the heat.", "Half of the heat is carried by phonons below 28 cm⁻¹, and nine tenths below 111, in a spectrum that reaches 215 and whose widest gap runs from 128 to 139. Half is carried by free paths of over 10.0 nm, in modes that hold 1.2% of the heat capacity. Half is carried by phonons that are faster than 1.5 km/s, and half by those that live longer than 5.2 ps. These medians follow whichever modes still carry the heat, so more scattering can raise them.", "By frequency, in steps of 20 cm⁻¹ from zero, the shares of the heat are 34, 32, 14, 4, 5, 3, 0, 2 and 4%, with 3% above 180. By branch, counted from the lowest at each wavevector, the first 6 carry 25, 22, 25, 2, 4 and 3%, and the other 12 together 18%.", "These are the 8 modes with the largest shares of the heat on this mesh of 2,025 wavevectors, each with its number of equivalent wavevectors, its frequency, speed and lifetime, and their joint share: branch 3 at q = (1/15, 0, 0), ×4, 14 cm⁻¹, 3.0 km/s, 42 ps, 5.1%; branch 3 at q = (1/15, 0, 1/9), ×8, 19 cm⁻¹, 2.9 km/s, 19 ps, 3.6%; branch 1 at q = (1/15, 0, 1/9), ×8, 10 cm⁻¹, 1.5 km/s, 58 ps, 2.9%; branch 3 at q = (0, 0, 1/9), ×2, 13 cm⁻¹, 2.8 km/s, 51 ps, 2.6%; branch 2 at q = (1/15, 1/15, 0), ×4, 12 cm⁻¹, 1.9 km/s, 55 ps, 2.1%; branch 2 at q = (1/15, 1/15, 1/9), ×8, 14 cm⁻¹, 1.8 km/s, 28 ps, 1.8%; branch 3 at q = (1/15, 1/15, 1/9), ×8, 23 cm⁻¹, 2.9 km/s, 9.9 ps, 1.6%; branch 3 at q = (1/15, 1/15, 0), ×4, 20 cm⁻¹, 3.0 km/s, 14 ps, 1.4%. The modes nearest Γ also stand for the longer waves that the mesh misses, so their shares, and those of the lowest frequencies, depend on the mesh. The four-phonon rates are sampled at random, so the lifetime and share of a mode that is scattered mostly that way can be far off.", "It would be 27% higher without four-phonon scattering, the same with one isotope of each element, and the same by relaxation times. Tunnelling between modes gives 14% of it, or 0.09 W/(m K), which is left out of the shares of the heat above. Our own correction for the longest sound waves, which phono3py's mesh samples poorly, gives 9% of the conductivity. In grains of 100 nm, whose walls scatter every phonon, it is 0.57 W/(m K), or 85% as much. Of the heat in those grains, tunnelling aside, half is carried below 33 cm⁻¹ and nine tenths below 150, and the lowest three branches carry 67%. With the bulk crystal's tunnelling, the conductivity within such a grain is 0.65 W/(m K) along a, 0.65 along b and 0.41 along c. Tunnelling isn't calculated again for the mean values without four-phonon scattering, with one isotope of each element and in grains, but is held at 0.09 W/(m K).", "By the fitted force constants, the lowest optical mode at Γ is 51 cm⁻¹, moving the atoms mostly perpendicular to c, with 94% of its kinetic energy on Cs; and the lowest mode of the waves that double the cell, at Z, is 22 cm⁻¹, moving the atoms mostly perpendicular to c, with 45% of its kinetic energy on Cs, 42% on Se and 12% on Na. Under 40 cm⁻¹ the fit can be off by tens of cm⁻¹, and can hide a weak instability.", "At 600 K its phonons are strongly damped. Heat then also shifts their frequencies, which is left out, and can change the value by a third or more.", "A separate calculation of its harmonic spectrum, by frozen waves, found no imaginary mode at its own wavevectors.", "The remaining notes are on the crystal's structure and ground state.", "Learned potentials relaxed some other structures of this formula and put them higher, and DFT didn't calculate them, so one may still be lower."]}, "run_times": {"this_property": ["Drawing of randomly displaced supercells: 1 s on 4 vCPUs (AMD EPYC).", "r²SCAN+rVV10 single point, 68 runs: from 8 s (30 atoms, 6 k-points) to 20 s (30 atoms, 8 k-points) on 16 vCPUs, summing to 13 min.", "r²SCAN+rVV10 single point, 44 runs: from 15 s (18 atoms, 12 k-points) to 29 s (24 atoms, 2×2×2 k-mesh) on 4 vCPUs (AMD EPYC), summing to 15 min.", "r²SCAN DFPT permittivity and Born charges with their ground state (6 atoms, 72 k-points, further k-points of its own for the field's response): 33 s on 4 vCPUs (AMD EPYC).", "phono3py and FourPhonon, phonon Boltzmann transport with three-phonon scattering and randomly sampled four-phonon processes, after a fit of force constants to given forces (6 atoms, 2,025 three-phonon q-points): 3.5 min on 16 vCPUs (AMD EPYC).", "Together these used 5.4 vCPU-hours."]}}